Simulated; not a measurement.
{"formula": "Sc2Ru3Si", "space_group": "P6_3/mmc", "property": "plasma frequency and Fermi velocity", "method": {"name": "r²SCAN", "program": "The DFT code and BoltzTraP2 26.3.1", "known_error": "In our tests on 28 metals, its plasma frequencies missed the measured ones by 13% in the median and were mostly too high, most of all in the magnets Fe and FeSn, at 1.7 and 2.6 times the measured."}, "notes": ["BoltzTraP2 interpolated the bands from 576 irreducible k-points. The sums over the Fermi surface are at 300 K, without spin–orbit coupling. The plasma frequency is Drude's, unscreened. All electrons are taken to have one mean free path λ, which isn't calculated. Correlations that make electrons heavier are left out.", "These are the figures of the magnetic order that is given, and can change much with that order.", "The remaining notes are on the crystal's structure and ground state.", "r²SCAN can give a metal moments that are too large, or that the real one lacks, and can choose the wrong order."], "caution": "The crystal's structure or ground state is in some doubt; see the notes after the results.", "structure": {"cell": {"a": 5.287, "c": 7.846}, "sites": [["Sc", "4f", "1/3", "2/3", 0.0641], ["Ru", "6h", 0.8291, 0.6582, 0.25], ["Si", "2a", 0, 0, 0]], "relaxed_in": "r²SCAN", "starting_structure": "a calculated one from the Alexandria database"}, "values": {"plasma_frequency_eV": 3.09, "rms_fermi_velocity_1e5_m_per_s": 2.99, "resistivity_times_mean_free_path_1e-16_ohm_m2": 16.6, "lowest_plasma_frequency_eV": 3.08, "highest_plasma_frequency_eV": 3.12, "resistivity_times_mean_free_path_along_best_axis_1e-16_ohm_m2": 15.9, "resistivity_times_mean_free_path_along_worst_axis_1e-16_ohm_m2": 18.3, "spin_polarisation_of_current_percent": -30}, "ground_state": {"method": "r²SCAN", "program": "dft", "energy_above_hull_meV_per_atom": 69, "magnetic_order": "ferromagnetic", "kind_of_order_is_decided_in_this_method": false}, "notes_on_the_results": {"notes": ["The plasma frequency is 3.08 eV in the ab plane and 3.12 along c, with a root mean square of 3.09.", "The resistivity times λ is 15.9 × 10⁻¹⁶ Ω m² in the ab plane and 18.3 along c, with a harmonic mean of 16.6.", "The mean plasma frequency is 1.83 eV for the majority spin and 2.50 eV for the minority spin, which add in squares. In these sums the two spins have 0.31 and 0.34 states per eV and atom, with root-mean-square velocities of 2.56 and 3.34 × 10⁵ m/s. With one relaxation time, the current's spin polarisation is 30%, in favour of the minority spin.", "The remaining notes are on the crystal's structure and ground state.", "The magnetic order is undecided, since the lowest states are too close to rank with confidence.", "The ground state leaves out spin–orbit coupling, which is strong on Ru, and can change or remove the moments, and with them the order and any gap."]}, "run_times": {"this_property": ["r²SCAN single point with band energies, 8 runs (12 atoms, 800 k-points, spin-polarised): from 19 s (bands at 252 k-points) to 2.0 min (bands at 320 k-points) on 16 vCPUs, summing to 7.6 min.", "BoltzTraP2, band interpolation and Boltzmann transport, 4 runs (12 atoms, 23 bands): from 5 s (48 irreducible k-points) to 13 s (576 irreducible k-points) on 4 vCPUs (AMD EPYC), summing to 32 s.", "Together these used 2.1 vCPU-hours."]}}